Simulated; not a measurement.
{"formula": "MgAg6Al6", "space_group": "P6/mmm", "property": "electric field gradients and quadrupole couplings", "method": {"name": "r²SCAN", "program": "dft", "known_error": "In our tests on 74 crystals, 83 quadrupole couplings of various elements lay typically 10% from the measured ones, and within 25% four times in five, though small ones can be far off."}, "notes": ["The gradients are for atoms at rest. Vzz is the tensor's principal value of largest size. A coupling is the size of eQVzz/h, for the isotope's tabulated quadrupole moment Q (Stone, IAEA, INDC(NDS)-0833, 2021). A site's number counts its element's sites in the structure's order."], "caution": "Some of these results are doubtful; see the notes after them.", "values": {"sites": {"Mg": {"Vzz_1e21_V_per_m2": -0.08, "asymmetry": 0.0, "isotope": "25Mg", "quadrupole_coupling_size_MHz": 0.405, "highest_NQR_line_MHz": 0.122}, "Ag1": {"Vzz_1e21_V_per_m2": -2.96, "asymmetry": 0.0}, "Ag2": {"Vzz_1e21_V_per_m2": -3.56, "asymmetry": 0.0}, "Ag3": {"Vzz_1e21_V_per_m2": 5.52, "asymmetry": 0.0}, "Al": {"Vzz_1e21_V_per_m2": 0.45, "asymmetry": 0.71, "Vzz_axis": "at right angles to c", "isotope": "27Al", "quadrupole_coupling_size_MHz": 1.6, "highest_NQR_line_MHz": 0.444}}}, "structure": {"cell": {"a": 5.342, "c": 9.04}, "sites": [["Mg", "1a", 0, 0, 0], ["Ag", "2c", "1/3", "2/3", 0], ["Ag", "2d", "1/3", "2/3", 0.5], ["Ag", "2e", 0, 0, 0.3285], ["Al", "6i", 0.5, 0, 0.2453]], "relaxed_in": "r²SCAN", "starting_structure": "a calculated one from the Alexandria database"}, "ground_state": {"method": "r²SCAN", "program": "dft", "energy_above_hull_meV_per_atom": 59, "magnetic_order": "none"}, "notes_on_the_results": {"notes": ["By Löwdin's projections, Al's p orbital along the axis of Vzz holds 0.90 electrons, and the two across it 0.91 each on average. These counts move charge from anions to cations, so they compare only between sites with like neighbours, and to about 0.03 electron. In our tests an imbalance of under 0.2 electron followed the gradient poorly.", "At Mg, Ag1, Ag2 and Ag3, a coarser mesh of k-points may change the gradient by up to a quarter, or by 0.04 × 10²¹ V/m² where it is small."]}, "run_times": {"this_property": ["r²SCAN single point with electric field gradients (13 atoms, 1,008 k-points): 7 s on 16 vCPUs (AMD EPYC).", "r²SCAN single point with electric field gradients (13 atoms, 486 k-points): 17 s on 4 vCPUs (AMD EPYC).", "r²SCAN single point (13 atoms, 486 k-points): 25 s on 4 vCPUs (AMD EPYC).", "Together these used 4.7 vCPU-minutes."]}}